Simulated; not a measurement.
{"formula": "K2Li3FeO4", "space_group": "P2_1/c", "property": "dielectric response", "method": {"name": "r²SCAN+U (U = 2.5 eV on Fe) finite displacements for the vibrations and the Born charges, by forces and Berry phases, and HSE06 perturbation theory for the electronic permittivity, at 0 K, in its magnetic order", "program": "dft", "known_error": "In our tests of this method on magnetic insulators in which HSE06 gave a value, most of them with a U, the electronic permittivity was typically 5% from the measured one (12 crystals, whose mean errors reached 10%), and the static one typically 7% (15, many measured at room temperature, whose mean errors reached 21%)."}, "notes": ["Perturbation theory here doesn't take r²SCAN with spin, so the electronic permittivity is HSE06's, on the same structure.", "The indices and the reflectance, at normal incidence, hold well below the gap and above the vibrations, and the polarisability is by Clausius and Mossotti's relation. A single permittivity is a mean over directions, and the single index and the reflectance follow from the mean electronic permittivity. The principal indices are listed lowest first, and the birefringence is their spread.", "Tensors have x along a and y in the plane of a and b, and a Born tensor is that of the atom at its site's listed position, with a row for each direction of the field. An element's sites are numbered in the structure's order.", "The listed frequencies are harmonic, at Γ and transverse, with each degenerate set given once. Stability away from Γ wasn't calculated.", "The remaining notes are on the crystal's structure and ground state.", "In our tests on oxides, the gap in r²SCAN with a U missed measured ones by 0.5 eV on average, and was about as often too wide as too narrow.", "r²SCAN+U can choose the wrong magnetic order, or give one to a crystal that really has none."], "structure": {"cell": {"a": 5.546, "b": 8.745, "c": 10.975, "beta": 111.3}, "sites": [["K", "4e", 0.2019, 0.007, 0.3605], ["K", "4e", 0.2182, 0.2257, 0.6081], ["Li", "4e", 0.1194, 0.7386, 0.7007], ["Li", "4e", 0.1256, 0.0079, 0.9286], ["Li", "4e", 0.404, 0.5349, 0.2967], ["Fe", "4e", 0.4001, 0.712, 0.563], ["O", "4e", 0.2426, 0.549, 0.6225], ["O", "4e", 0.2418, 0.1763, 0.8553], ["O", "4e", 0.265, 0.6895, 0.3791], ["O", "4e", 0.2803, 0.6063, 0.1154]], "relaxed_in": "r²SCAN+U (U = 2.5 eV on Fe)", "starting_structure": "a calculated one from the Materials Project"}, "values": {"static_permittivity": 9.01, "electronic_permittivity": 2.97, "ionic_permittivity": 6.04, "refractive_index": 1.72, "principal_refractive_indices": [1.716, 1.724, 1.73], "birefringence": 0.014, "reflectance_below_the_gap": 0.071, "electronic_polarisability_Å3_per_formula_unit": 11.7, "static_permittivity_tensor": [[9.62, 0, 0.65], [0, 9.17, 0], [0.65, 0, 8.24]], "electronic_permittivity_tensor": [[2.96, 0, 0.01], [0, 2.99, 0], [0.01, 0, 2.96]], "born_charges_e": [{"site": "K1", "mean": 1.17, "tensor": [[1.14, 0.13, -0.03], [0.03, 1.2, -0.03], [-0.02, -0.09, 1.17]]}, {"site": "K2", "mean": 1.17, "tensor": [[1.17, 0.01, 0.03], [0, 1.16, -0.06], [0.01, -0.08, 1.18]]}, {"site": "Li1", "mean": 1.02, "tensor": [[1.15, 0.09, -0.06], [-0.01, 0.78, 0.07], [-0.03, 0.18, 1.12]]}, {"site": "Li2", "mean": 0.93, "tensor": [[1.06, 0.08, 0], [-0.13, 0.99, -0.2], [0.04, -0.14, 0.74]]}, {"site": "Li3", "mean": 0.96, "tensor": [[0.77, -0.12, -0.08], [-0.11, 1.06, -0.24], [-0.1, -0.03, 1.05]]}, {"site": "Fe", "mean": 2.2, "tensor": [[2.19, -0.15, 0.08], [-0.18, 2.21, 0.1], [0.09, 0.14, 2.19]]}, {"site": "O1", "mean": -1.82, "tensor": [[-1.9, -0.34, 0.21], [-0.44, -2.04, 0.2], [0.15, 0.13, -1.51]]}, {"site": "O2", "mean": -1.88, "tensor": [[-2.43, -0.16, -0.42], [-0.11, -1.54, -0.06], [-0.41, 0.03, -1.67]]}, {"site": "O3", "mean": -1.86, "tensor": [[-1.46, 0.1, 0.08], [-0.01, -1.52, -0.04], [0.04, -0.05, -2.59]]}, {"site": "O4", "mean": -1.89, "tensor": [[-1.69, -0.29, 0.19], [-0.42, -2.3, 0.32], [0.24, 0.28, -1.68]]}], "infrared_active_frequencies_cm-1": [79, 88, 105, 108, 110, 114, 118, 123, 143, 150, 152, 167, 171, 176, 184, 194, 198, 210, 220, 240, 242, 259, 273, 278, 287, 304, 305, 316, 328, 342, 345, 355, 358, 394, 395, 405, 428, 446, 450, 454, 455, 484, 487, 498, 499, 507, 527, 530, 532, 566, 567, 580, 598, 616, 661, 673, 679], "permittivity_that_each_adds": [0.01, 0.22, 0.2, 0.04, 0.0, 0.63, 0.59, 0.56, 0.05, 0.32, 0.0, 0.21, 0.35, 0.0, 0.01, 0.07, 0.12, 0.01, 0.07, 0.03, 0.01, 0.13, 0.06, 0.17, 0.15, 0.0, 0.08, 0.0, 0.01, 0.12, 0.01, 0.02, 0.04, 0.05, 0.07, 0.01, 0.02, 0.0, 0.17, 0.06, 0.0, 0.0, 0.31, 0.14, 0.03, 0.02, 0.07, 0.3, 0.07, 0.0, 0.17, 0.04, 0.09, 0.12, 0.0, 0.0, 0.01], "other_optical_frequencies_cm-1": [81, 87, 95, 103, 108, 111, 122, 128, 132, 134, 142, 152, 153, 158, 162, 172, 174, 180, 196, 207, 208, 232, 234, 254, 255, 264, 289, 291, 302, 320, 324, 331, 350, 364, 367, 375, 386, 397, 413, 423, 438, 441, 457, 465, 471, 487, 502, 521, 532, 533, 546, 554, 570, 581, 596, 604, 616, 626, 651, 682], "highest_polar_longitudinal_frequency_cm-1": 705}, "ground_state": {"method": "r²SCAN+U", "program": "dft", "energy_above_hull_meV_per_atom": 0, "magnetic_order": "antiferromagnetic"}, "notes_on_the_results": {"notes": ["Of the 6.04 that the ions add to the mean permittivity, 0.63 comes from the vibration at 114 cm⁻¹ (kinetic energy 49% K, 27% O and 17% Fe), 0.59 from that at 118 cm⁻¹ (74% K, 12% Fe and 10% O) and 0.56 from that at 123 cm⁻¹ (78% K). The lowest vibration that adds 0.1 or more is at 88 cm⁻¹ (49% K, 23% Fe and 23% O), and adds 0.22. The polar vibrations' mean frequency, weighted by what each adds and taken over inverse squares, is 159 cm⁻¹.", "The lowest optical vibration's kinetic energy is 67% K, 16% Fe and 15% O, and the highest one's 81% O and 18% Li.", "The structure's symmetry forbids piezoelectricity.", "For comparison, the crystal was relaxed again and calculated wholly in PBEsol, with a U of 3.5 eV on Fe. Its volume there is 0.7% smaller. Its gap on the k-mesh is then 2.73 eV. That gives a mean electronic permittivity of 3.35 and a static one of 10.0, with the lowest vibration at 76 cm⁻¹. That relaxation, and any run in PBEsol with phonons or Berry phases, count in this record's times, but not in its values."]}, "run_times": {"this_property": ["r²SCAN+U finite-difference Γ-point phonons with their ground state (40 atoms, 24 k-points, spin-polarised): 21 min on 16 vCPUs (AMD EPYC).", "r²SCAN+U single point with Berry-phase polarisation, 61 runs (40 atoms, 36 k-points, spin-polarised): 17 to 83 s each on 16 vCPUs, summing to 30 min.", "HSE06 single point (40 atoms, 6 k-points, spin-polarised): 36 s on 16 vCPUs (AMD EPYC).", "HSE06 DFPT permittivity and Born charges with their ground state (40 atoms, 6 k-points, further k-points of its own for the field's response, spin-polarised): 7.3 min on 32 vCPUs (Intel Xeon).", "PBEsol+U single point, 2 runs (40 atoms, spin-polarised): 13 s (24 k-points) and 47 s (84 k-points) on 16 vCPUs (AMD EPYC).", "PBEsol+U relaxation (40 atoms, 24 k-points, spin-polarised, 5 steps): 41 s on 16 vCPUs (Intel Xeon).", "PBEsol+U single point with band energies, 2 runs (40 atoms, 84 k-points, spin-polarised): 37 s (bands at 17 k-points) and 80 s (bands at 74 k-points) on 16 vCPUs (AMD EPYC).", "PBEsol+U DFPT Γ-point phonons, permittivity and Born charges with their ground state (40 atoms, 45 k-points, further k-points of its own for the field's response, spin-polarised): 12 min on 16 vCPUs (AMD EPYC).", "Together these used 22 vCPU-hours."]}}